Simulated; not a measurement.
{"formula": "SrAm3V4O16", "space_group": "P-4m2", "property": "electric field gradients and quadrupole couplings", "method": {"name": "r²SCAN", "program": "dft", "known_error": "In our tests on 74 crystals, none a known magnet or with a U, 83 quadrupole couplings lay typically 10% from the measured ones, but small ones can be far off, and in four salts with nearly degenerate d orbitals Fe's Mössbauer splittings were mostly 1.6 to 3 times too large."}, "notes": ["The gradients are for atoms at rest. Vzz is the tensor's principal value of largest size. A coupling is the size of eQVzz/h, for the isotope's tabulated quadrupole moment Q (Stone, IAEA, INDC(NDS)-0833, 2021). A site's number counts its element's sites in the structure's order.", "Spin–orbit coupling is left out, which can move the gradients at and beside Am. In our tests it moved some heavy elements' by next to nothing, and Bi's in Bi₂Se₃ by over half.", "The remaining notes are on the crystal's structure and ground state.", "Nearly all the compounds of Am from which the hull is built are copies of like elements' compounds, so a missing competing phase is likelier than usual.", "A partly filled 5f shell has several states in r²SCAN, and a calculation can end in one that is up to 0.1 eV per atom above the lowest, with another gap and another ranking of the magnetic orders. In our tests against measurement, r²SCAN bound trivalent americium too weakly, by about 0.8 eV for each Am atom, and tetravalent by 0.4. So it can make americium divalent where it really isn't.", "r²SCAN puts the filled 5f levels of americium too high and the empty ones too low, which can close a gap, and then makes its magnetic order unreliable.", "Without a U, r²SCAN can turn an insulating oxide or halide with moments into a metal.", "r²SCAN can give a metal moments that are too large, or that the real one lacks, and can choose the wrong order."], "caution": "Some of these results are doubtful; see the notes after them.", "values": {"sites": {"Sr": {"Vzz_1e21_V_per_m2": -2.72, "asymmetry": 0.83, "isotope": "87Sr", "quadrupole_coupling_size_MHz": 20.1, "highest_NQR_line_MHz": 3.15}, "Am1": {"Vzz_1e21_V_per_m2": null}, "Am2": {"Vzz_1e21_V_per_m2": null}, "V1": {"Vzz_1e21_V_per_m2": -3.89, "asymmetry": 0.16, "Vzz_axis": "along c", "isotope": "51V", "quadrupole_coupling_size_MHz": 4.89, "highest_NQR_line_MHz": 1.05}, "V2": {"Vzz_1e21_V_per_m2": -1.42, "asymmetry": 0.63, "Vzz_axis": "along c", "isotope": "51V", "quadrupole_coupling_size_MHz": 1.78, "highest_NQR_line_MHz": 0.366}, "V3": {"Vzz_1e21_V_per_m2": -5.33, "asymmetry": 0.04, "Vzz_axis": "along c", "isotope": "51V", "quadrupole_coupling_size_MHz": 6.7, "highest_NQR_line_MHz": 1.44}, "O1": {"Vzz_1e21_V_per_m2": 3.45, "asymmetry": 0.14, "isotope": "17O", "quadrupole_coupling_size_MHz": 2.14, "highest_NQR_line_MHz": 0.638}, "O2": {"Vzz_1e21_V_per_m2": 1.35, "asymmetry": 0.3, "isotope": "17O", "quadrupole_coupling_size_MHz": 0.835, "highest_NQR_line_MHz": 0.246}, "O3": {"Vzz_1e21_V_per_m2": -2.98, "asymmetry": 0.91, "isotope": "17O", "quadrupole_coupling_size_MHz": 1.84, "highest_NQR_line_MHz": 0.495}, "O4": {"Vzz_1e21_V_per_m2": 2.54, "asymmetry": 0.76, "isotope": "17O", "quadrupole_coupling_size_MHz": 1.57, "highest_NQR_line_MHz": 0.433}}}, "structure": {"cell": {"a": 7.281, "c": 6.43}, "sites": [["Sr", "1a", 0, 0, 0], ["Am", "1c", 0.5, 0.5, 0.5], ["Am", "2g", 0, 0.5, 0.2488], ["V", "1b", 0.5, 0.5, 0], ["V", "1d", 0, 0, 0.5], ["V", "2g", 0, 0.5, 0.7462], ["O", "4j", 0.1883, 0, 0.6601], ["O", "4j", 0.3261, 0, 0.082], ["O", "4k", 0.1847, 0.5, 0.5743], ["O", "4k", 0.3186, 0.5, 0.1695]], "relaxed_in": "r²SCAN", "starting_structure": "a guess, made by putting other elements into another crystal's structure, with its cell estimated from like compounds, by learned potentials and a fit to DFT's volumes"}, "ground_state": {"method": "r²SCAN", "program": "dft", "energy_above_hull_meV_per_atom": 0, "magnetic_order": "ferrimagnetic", "kind_of_order_is_decided_in_this_method": false}, "notes_on_the_results": {"notes": ["In 10²¹ V/m², Vzz comes out as −18.4 (asymmetry 0.27) at Am1 and −20.2 (asymmetry 0.73) at Am2. That isn't given as a value, since the f shell may be partly filled, and this calculation can't be relied on for which of its orbitals are filled.", "By Löwdin's projections, V1's d orbitals hold 3.26 electrons, and dxy + dx²−y² − (dxz + dyz)/2 − dz² is −0.01, with z along the axis of Vzz; V2's d orbitals hold 3.27 electrons, and dxy + dx²−y² − (dxz + dyz)/2 − dz² is −0.01, with z along the axis of Vzz; V3's d orbitals hold 3.27 electrons, and dxy + dx²−y² − (dxz + dyz)/2 − dz² is −0.03, with z along the axis of Vzz. These counts move charge from anions to cations, so they compare only between sites with like neighbours, and to about 0.03 electron. A positive imbalance makes Vzz more positive, but uneven p orbitals, which aren't counted, often outweigh it.", "At Sr, O1, O2, O3 and O4, a coarser mesh of k-points may change the gradient by up to a quarter, or by 0.04 × 10²¹ V/m² where it is small.", "The gradients are those of the magnetic state, whose order, uneven filling of the orbitals or slight distortion can give a site a gradient or an asymmetry that the structure's symmetry forbids. Where it makes a site's atoms differ, the largest is given. Vzz runs from −5.33 to −4.71 at V3, from −20.2 to +4.1 at Am2, from +2.45 to +3.45 at O1, from −2.98 to −2.66 at O3 and from +1.99 to +2.54 at O4. An NQR line leaves out the hyperfine field of that order, which would split it.", "Where the asymmetry is near 1, Vzz's sign and axis say little.", "The remaining notes are on the crystal's structure and ground state.", "The ground state's moments on americium are the spins alone, without the orbital moments that spin–orbit coupling brings. The real moments on americium, and their order, may be quite different, or they may vanish.", "The magnetic order is undecided, since the lowest states are too close to rank with confidence.", "In its magnetic order, a distortion strains the crystal by up to 0.3% and shifts atoms by up to 0.08 Å, which is averaged out in the structure that is given."]}, "run_times": {"this_property": ["r²SCAN single point with electric field gradients, 2 runs (24 atoms, spin-polarised): 3.6 min (250 k-points) and 7.6 min (560 k-points) on 16 vCPUs (Intel Xeon).", "r²SCAN single point (24 atoms, 250 k-points, spin-polarised): 4.0 min on 16 vCPUs (Intel Xeon).", "Together these used 4.0 vCPU-hours."]}}